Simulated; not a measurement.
{"formula": "Cs2SrBrCl3", "space_group": "Immm", "property": "refractive index and optical absorption", "method": {"name": "r²SCAN+rVV10 by independent particles, moved to HSE06's gap, without excitons, local fields, phonons or spin–orbit coupling", "program": "dft", "known_error": "In our tests on 54 crystals with direct gaps over 1.2 eV, it missed the refractive index measured below the gap by 3% on average, while Abbe numbers were about a quarter too high, and absorption near the edge was often only half the measured."}, "notes": ["The onsets rest on HSE06's gap, which is too narrow in such halides, and leave out excitons, which lower a real edge and so take back part of that error. In our tests on five, that gap lay from 1.5 eV under the measured edge of absorption to 0.3 above it.", "The remaining notes are on the crystal's structure and ground state.", "The gap of a halide in r²SCAN+rVV10 is typically 25 to 35% too narrow, by our tests."], "values": {"refractive_index_at_long_wavelengths": 1.59, "electronic_permittivity": 2.53, "refractive_index_at_589_nm": 1.61, "refractive_index_at_589_nm_by_polarisation": {"along a": 1.6, "along b": 1.61, "along c": 1.61}, "birefringence_at_long_wavelengths": 0.009, "birefringence_at_589_nm": 0.01, "abbe_number": 44, "onset_of_direct_absorption_at_1_per_μm_eV": 6.13, "onset_above_band_gap_eV": 0.12, "onset_of_direct_absorption_at_10_per_μm_eV": 7.07, "direct_absorption_at_589_nm_per_μm": 0, "efficiency_of_an_ideal_solar_cell_0.5_μm_thick_by_direct_absorption_percent": 0.0}, "structure": {"cell": {"a": 5.597, "b": 5.846, "c": 17.322}, "sites": [["Cs", "4i", 0, 0, 0.3571], ["Sr", "2a", 0, 0, 0], ["Br", "2d", 0.5, 0, 0.5], ["Cl", "2b", 0, 0.5, 0.5], ["Cl", "4i", 0, 0, 0.1641]], "relaxed_in": "r²SCAN+rVV10", "starting_structure": "a calculated one from the Alexandria database"}, "ground_state": {"method": "r²SCAN+rVV10", "program": "dft", "energy_above_hull_meV_per_atom": 75, "magnetic_order": "none"}, "notes_on_the_results": {"notes": ["Every transition is moved up by 0.72 eV, which makes the least direct gap 6.11 eV, as in HSE06. The band gap in HSE06 is 6.01 eV, and without phonons nothing is absorbed between the two.", "The transition across r²SCAN+rVV10's least direct gap, at Γ, is allowed: its Kane energy 2|p|²/m is 3.19 eV, as a mean over polarisations (0.00 along a, 5.1 along b and 4.5 along c). That is summed over the 2 transitions within about 0.03 eV of the lowest. Another strong transition lies only 0.03 eV higher, and isn't counted.", "The polarisations' onsets lie close together: their spread, from where one reaches 1 per μm to where all do, is 0.04 eV.", "Up to 13 eV, the mean ε₂, smoothed by 0.1 eV, has peaks of 3.2 at 8.6 eV and 2.9 at 10.7 eV."]}, "run_times": {"this_property": ["HSE06 single point with band energies (7 atoms, 32 k-points, bands at 4 k-points): 14 s on 16 vCPUs (Intel Xeon).", "r²SCAN+rVV10 single point with independent-particle optics (7 atoms, 64 k-points, 81 bands, k·p interpolation between the k-points): 57 s on 4 vCPUs (Intel Xeon).", "r²SCAN+rVV10 single point with independent-particle optics (7 atoms, 64 k-points, 1 k-point for the optics, 31 empty bands): 26 s on 4 vCPUs (Intel Xeon).", "Together these used 9.3 vCPU-minutes."]}}